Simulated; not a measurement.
{"formula": "Sm2O2(CN2)", "space_group": "P-3m1", "property": "lattice thermal conductivity", "of": {"temperature_K": 300}, "method": {"name": "the phonons' Boltzmann equation with three-phonon, four-phonon and isotope scattering, and wave-like tunnelling between branches, on forces from r²SCAN", "program": "Our DFT code, phono3py 4.13 and FourPhonon 1.3, with our own scripts for the force constants", "known_error": "In our test of r²SCAN near 300 K on 44 crystals that are bonded in three dimensions, it lay typically 13% above single crystals' measured values and 50% above polycrystals', and one in ten was off by a factor of 2."}, "notes": ["The crystal is taken as perfectly ordered, and any mixing of its elements on one kind of site, as in a solid solution, would usually lower the conductivity, and greatly if their masses differ widely.", "The conductivity is a mean over directions, for the perfect lattice as it is at 0 K, whether or not that survives to this temperature.", "The force constants were fitted to the forces in 114 randomly displaced supercells, with Born charges found by perturbation theory in our DFT code with r²SCAN.", "The strongest bonds set the cubic forces' share, which says little of a loosely held atom.", "The carriers' medians are weighted by the heat that each mode carries, and that of the free path needn't be the product of the other two. These medians follow whichever modes still carry the heat, so more scattering can raise them.", "Branches are counted from the lowest at each wavevector.", "The phonons' mesh has 1,575 wavevectors, and a listed mode's share of the heat is that of all its equivalent wavevectors together. The modes nearest Γ also stand for the longer waves that the mesh misses, so their shares, and those of the lowest frequencies, depend on the mesh.", "Tunnelling between branches is in the conductivity, and is left out of the shares of the heat and of the medians.", "The 4f levels of Sm, which scatter phonons and hold heat in a real crystal, are left out.", "Wavevectors q are in the reciprocal axes of the conventional cell.", "Our tests of these vibrations against measurement had no crystal with a partly filled 4f shell in the core.", "The remaining notes are on the crystal's structure and ground state.", "Sm is calculated as trivalent, with its 4f electrons held in the core, so their moment and levels are left out. Its PAW file is pslibrary's, regenerated with an added f projector that was set by agreement with VASP.", "Sm's empty 4f level may really lie below the conduction band, and narrow the gap.", "The gap in r²SCAN is usually too narrow, unless a real 4f level lies inside it."], "structure": {"cell": {"a": 3.828, "c": 8.269}, "sites": [["Sm", "2d", "1/3", "2/3", 0.3207], ["C", "1a", 0, 0, 0], ["O", "2d", "1/3", "2/3", 0.6031], ["N", "2c", 0, 0, 0.1485]], "relaxed_in": "r²SCAN", "starting_structure": "a calculated one from the Materials Project"}, "values": {"conductivity_W_per_m_K": 8.8, "conductivity_by_axis_W_per_m_K": {"a": 11, "b": 11, "c": 5.3}, "isotopically_pure_conductivity_W_per_m_K": 9.0, "conductivity_in_100_nm_grains_W_per_m_K": 6.2, "conductivity_by_axis_within_one_100_nm_grain_W_per_m_K": {"a": 7.5, "b": 7.5, "c": 3.7}, "frequency_below_which_heat_is_carried_in_100_nm_grains_cm-1": {"50%": 91, "90%": 179}, "percent_of_heat_by_the_lowest_three_branches_in_100_nm_grains": 70, "lattice_thermal_diffusivity_mm2_per_s": 4.3, "isochoric_heat_capacity_MJ_per_m3_K": 2.04, "heat_carriers": {"median_free_path_nm": 29, "median_speed_km_per_s": 2.7, "median_lifetime_ps": 10, "percent_of_heat_capacity_that_carries_half_the_heat": 2.9}, "frequency_below_which_heat_is_carried_cm-1": {"50%": 74, "90%": 160}, "percent_of_heat_by_frequency_cm-1": {"0 to 25": 8, "25 to 50": 22, "50 to 75": 22, "75 to 100": 17, "100 to 125": 13, "125 to 150": 7, "150 to 175": 5, "175 to 200": 2, "200 to 225": 1, "over 225": 5}, "percent_of_heat_by_branch": {"1": 26, "2": 28, "3": 23, "4": 7, "5": 8, "6": 3, "7 to 21": 5}, "modes_that_carry_the_most_heat": [{"branch": 3, "at": "q = (1/15, 0, 0)", "equivalent_wavevectors": 6, "frequency_cm-1": 37, "speed_km_per_s": 5.5, "lifetime_ps": 56, "percent_of_heat": 5.6}, {"branch": 1, "at": "q = (1/15, 0, 0)", "equivalent_wavevectors": 6, "frequency_cm-1": 11, "speed_km_per_s": 2.1, "lifetime_ps": 160, "percent_of_heat": 2.4}, {"branch": 2, "at": "q = (1/15, 1/15, 1/7)", "equivalent_wavevectors": 12, "frequency_cm-1": 35, "speed_km_per_s": 3.4, "lifetime_ps": 31, "percent_of_heat": 1.6}, {"branch": 2, "at": "q = (0, 1/15, 1/7)", "equivalent_wavevectors": 6, "frequency_cm-1": 27, "speed_km_per_s": 3.2, "lifetime_ps": 54, "percent_of_heat": 1.5}, {"branch": 3, "at": "q = (1/15, 1/15, 0)", "equivalent_wavevectors": 6, "frequency_cm-1": 64, "speed_km_per_s": 5.2, "lifetime_ps": 21, "percent_of_heat": 1.4}, {"branch": 2, "at": "q = (1/15, 0, 0)", "equivalent_wavevectors": 6, "frequency_cm-1": 19, "speed_km_per_s": 2.8, "lifetime_ps": 54, "percent_of_heat": 1.4}, {"branch": 2, "at": "q = (1/15, 0, 1/7)", "equivalent_wavevectors": 6, "frequency_cm-1": 28, "speed_km_per_s": 3.2, "lifetime_ps": 44, "percent_of_heat": 1.2}, {"branch": 3, "at": "q = (0, 1/15, 1/7)", "equivalent_wavevectors": 6, "frequency_cm-1": 44, "speed_km_per_s": 4.6, "lifetime_ps": 20, "percent_of_heat": 1.2}], "heat_capacity_weighted_anharmonic_linewidth_percent_of_frequency": 2.3, "cubic_forces_at_classical_thermal_displacements_percent_of_harmonic": 16, "four_phonon_percent_of_heat_carrying_phonons_scattering": 15, "tunnelling_percent_of_conductivity": 3}, "ground_state": {"method": "r²SCAN", "program": "our DFT code", "energy_above_hull_meV_per_atom": 0, "magnetic_order_without_4f_moments": "none"}, "notes_on_the_results": {"notes": ["The conductivity would be 25% higher without four-phonon scattering, and 2% lower in the relaxation-time approximation.", "Our own correction for the longest sound waves, which phono3py's mesh samples poorly, gives 8% of the conductivity.", "The grains' walls are taken to scatter every phonon. The conductivity in grains includes 0.31 W/(m K) of tunnelling, which was calculated again with the walls' scattering added to the modes' widths. The values by axis within one grain include tunnelling.", "Tunnelling isn't calculated again for the mean values without four-phonon scattering and with one isotope of each element, but is held at 0.31 W/(m K).", "By the fitted force constants, the lowest optical mode at Γ is 96 cm⁻¹, moving the atoms mostly perpendicular to c, with 89% of its kinetic energy on Sm; and the lowest mode of the waves that double the cell, at A, is 16 cm⁻¹, moving the atoms mostly perpendicular to c, with 83% of its kinetic energy on Sm. Under 40 cm⁻¹ the fit can be off by tens of cm⁻¹, and can hide a weak instability. A mode can be low because its atoms are heavy, so these shares needn't show which atom is held most loosely.", "A separate calculation of its harmonic spectrum, by frozen waves, found no imaginary mode at its own wavevectors."]}, "run_times": {"this_property": ["Drawing of randomly displaced supercells: 2 s on 4 vCPUs (AMD EPYC).", "Our DFT code, r²SCAN single point, 118 runs: from 6 s (21 atoms, 2×2×2 k-mesh) to 20 s (35 atoms, 2×2×2 k-mesh) on 4 vCPUs (AMD EPYC), summing to 25 min.", "Our DFT code, r²SCAN DFPT permittivity and Born charges with their ground state (7 atoms, 108 k-points, 144-point k-mesh for the field's response in a reduced basis, 400-point k-mesh for the sum of the electric susceptibility): 72 s on 4 vCPUs (AMD EPYC).", "phono3py and FourPhonon, phonon Boltzmann transport with three-phonon scattering and randomly sampled four-phonon processes, after a fit of force constants to given forces (7 atoms, 1,575 three-phonon q-points): 3.6 min on 16 vCPUs (Intel Xeon).", "Together these used 2.7 vCPU-hours."]}}